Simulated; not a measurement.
{"formula": "FeNbTe3", "space_group": "P2_1/m", "property": "orbital make-up of the electronic states", "method": {"name": "r²SCAN+rVV10, with Löwdin's projections of the states", "program": "our DFT code", "known_error": "In our tests on 61 crystals, our DFT code and VASP agreed within 0.05 eV on a centre and 1 point on a share nine times in ten, but another choice of orbitals often changes a share by 10 to 60% of itself, and typically moves a centre by 0.1 eV, or by 0.3 for an early metal's d and 0.7 for a metal's p."}, "notes": ["Our DFT code projects the states on free atoms' orbitals, made orthogonal by Löwdin's method, and our own script averages over energy, so counts and shares are approximate.", "A shell's centre is the mean energy of the middle 80% of its filled states, over all its element's atoms, and its marks are the means around their 10% and 90% points. Its count includes its share of the bonds, so a formally empty shell has one too.", "Energies are from the valence-band top, and states are counted down to −12 eV, or −17 for Nb 4d, Te 5s and Te 5p. A shell may have gaps between its marks, so its centre is a mean and needn't be a level. Weight in a distant band can pull a mark far out, and the centre too.", "The shares of the highest filled and the lowest empty state are means over any states that are degenerate with them. Those within 0.3 eV can differ, since a flatter band nearby can outweigh that state.", "The rest of the states lies in shells that aren't named, such as most elements' outer s, or in no orbital, as between the atoms. Most metals' empty p shells aren't projected on, so their neighbours' counts and shares take in part of that weight.", "These states are calculated without spin–orbit coupling, which would split Te 5p.", "The remaining notes are on the crystal's structure and ground state.", "r²SCAN's large moments can open a gap in a chalcogenide or pnictide of Fe, Co or Ni that is really a metal, as FeSe is, though a real gap may also be over twice as wide.", "r²SCAN+rVV10 can choose the wrong magnetic order, or give one to a crystal that really has none."], "values": {"filled_shells": {"Fe 3d": {"electrons_per_atom": 6.6, "centre_eV": -3.11, "lower_mark_eV": -4.7, "upper_mark_eV": -1.0}, "Nb 4d": {"electrons_per_atom": 4.3, "centre_eV": -2.58, "lower_mark_eV": null, "upper_mark_eV": -0.8}, "Te 5s": {"electrons_per_atom": 1.8, "centre_eV": -11.4, "lower_mark_eV": -12.3, "upper_mark_eV": -7.4}, "Te 5p": {"electrons_per_atom": 4.3, "centre_eV": -2.99, "lower_mark_eV": -5.1, "upper_mark_eV": -1.0}}, "shares_within_0.3_eV_of_the_valence_band_top_percent": {"Te 5p": 49, "Nb 4d": 27, "Fe 3d": 20, "Te 5s": 1, "the rest": 3}, "shares_within_0.3_eV_of_the_conduction_band_bottom_percent": {"Nb 4d": 40, "Te 5p": 33, "Fe 3d": 23, "Te 5s": 1, "the rest": 4}, "shares_of_the_highest_filled_state_percent": {"Te 5p": 52, "Fe 3d": 26, "Nb 4d": 19, "the rest": 3}, "shares_of_the_lowest_empty_state_percent": {"Te 5p": 47, "Nb 4d": 36, "Fe 3d": 12, "Te 5s": 1, "the rest": 4}}, "structure": {"cell": {"a": 7.615, "b": 3.689, "c": 10.475, "beta": 114.43}, "sites": [["Fe", "2e", 0.0354, 0.25, 0.4036], ["Nb", "2e", 0.9625, 0.25, 0.8028], ["Te", "2e", 0.2291, 0.25, 0.6777], ["Te", "2e", 0.3239, 0.25, 0.3401], ["Te", "2e", 0.7813, 0.25, 0.9977]], "relaxed_in": "r²SCAN+rVV10", "starting_structure": "a calculated one, made by putting other elements into a structure from the Materials Project or the Crystallography Open Database and relaxing it with the learned potential PET-OMat"}, "ground_state": {"method": "r²SCAN+rVV10", "program": "our DFT code", "energy_above_hull_meV_per_atom": 6, "magnetic_order": "antiferromagnetic"}, "notes_on_the_results": {"notes": ["Part of Nb 4d lies far down, among the s bands, which pull its lower mark down to −6.8 eV, so that isn't given as a value."]}, "run_times": {"this_property": ["Our DFT code, r²SCAN+rVV10 single point with density of states (10 atoms, 96 k-points, 720-point k-mesh for the density of states, spin-polarised): 2.2 min on 16 vCPUs (AMD EPYC)."]}}